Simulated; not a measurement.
{"subject": "Segregation of Al in place of Ti to the (113) twin boundary of TiSi2 (C54)", "series": ["Guests in place of Ti at the (113) twin boundary of TiSi2 (C54), in which the guest changes", "Al in place of Ti at the grain boundaries of TiSi2 (C54), in which the boundary changes"], "method": "Plane-wave PAW r²SCAN, at a cutoff of 360 eV, with no spin–orbit coupling, zero-point energy or entropy. The periodic cell has 144 sites and one guest for every 0.72 nm² of the boundary, 8.3 Å from its images. Its size is fixed, and its second boundary, whose atoms are held, is 14.3 Å away. The learned potential PET-MAD proposed forms at the boundary from 43 starts. r²SCAN relaxed 6 of those forms, mostly the likeliest to be lowest. The perfect crystal, in a cell of 96 sites, was searched likewise. Throughout, the perfect crystal included, the guest replaces one Ti atom. It may prefer another sort of site, which isn't compared here. A guest beside a vacancy wasn't tried, and a large one may lie lower there. Relaxations ran to 0.015 eV/Å, looser than the program's default, on 5 k-points with a Gaussian smearing of 0.25 eV. Each energy is a single point on 28 k-points, at a smearing of 0.15 eV, with a search for lower electronic states, extrapolated to no smearing. In those the program solves a few k-points and interpolates to the rest, which isn't its default, and the search's trials take a coarser mesh. The other cells' meshes are about as dense. The other methods are such single points on r²SCAN's lowest structures, scaled to their own volume of TiSi2: PBEsol (330 eV, lengths × 0.996) and RPBE (330 eV, lengths × 1.0114). Neighbours are an element's atoms up to 1.25 times as far as its nearest. A segregation energy is a form's energy less that of the guest's lowest form in the perfect crystal, so a negative one means that the boundary binds it. Whether the guest would dissolve or precipitate isn't tested.", "known_errors": "In our tests on 6 cases in conducting compounds, twice the area moved the lowest segregation energy by 0.03 eV on average (3% of the mean size, and at most 0.05 eV), and the change in the work of separation by 0.02 eV on average (2% of the mean size, and at most 0.03 eV). Harder searches on other potentials found a form over 0.05 eV lower, in the bulk or at the boundary, in 1 of 20 random cases, and on the faces in 1 of 20. The wider cells were of NiAl, RuAl and TiN, the searches were in those, ZrN and TaN, and neither had a silicide or an antisite.", "lab_check": "Too few measurements could be compared to pass or fail our segregation energies in conducting compounds. Against the only one, a loosely measured free energy in NiAl, r²SCAN bound the guest too strongly, by 438% of the measured size.", "clean_boundary": {"method": "r²SCAN", "crystal": "C54", "disorientation_deg": 68.98, "energy_J_m2": 1.369, "excess_volume_A": 0.21, "work_of_separation_J_m2": 2.84, "roomiest_hole_radius_A": 2.13, "roomiest_hole_radius_in_the_bulk_A": 1.74, "repeat_in_coincidence_cells": 1, "found_by": "A search of 7,218 trials on interatomic potentials, ranked by the learned PET-MAD, varied the grains' slide, the boundary's number of atoms and its repeat, at the crystal's composition. r²SCAN relaxed the lowest candidates, and this is the lowest of those that ended soundly, or the simplest that ties with it. Another form lies within 3% of its energy."}, "in_the_perfect_crystal": [{"form": "in place of Ti", "r²SCAN": {"site_without_the_guest": {"neighbours": "10 Si at a mean 2.67 Å and 4 Ti at a mean 3.19 Å", "Voronoi_volume_A3": 14.0}, "guest_to_neighbours_A": {"Si": [2.6, 2.6, 2.6, 2.6, 2.83, 2.83, 2.83, 2.83, 2.88, 2.89], "Ti": [3.18, 3.18, 3.18, 3.19]}, "guest_Voronoi_volume_A3": 15.1, "largest_move_of_the_host_A": 0.11, "guest_Bader_charge_e": 1.82}}], "at_the_boundary": [{"form": "in place of Ti, 1.2 Å from the plane", "such_places_per_nm2": 2.79, "r²SCAN": {"site_without_the_guest": {"neighbours": "8 Si at a mean 2.63 Å and 4 Ti at a mean 3.24 Å", "Voronoi_volume_A3": 15.1}, "guest_to_neighbours_A": {"Si": [2.52, 2.55, 2.59, 2.64, 2.69, 2.76, 2.87, 2.88], "Ti": [3.12, 3.14, 3.17, 3.35]}, "guest_Voronoi_volume_A3": 16.0, "largest_move_of_the_host_A": 0.23, "guest_Bader_charge_e": 1.73, "segregation_energy_eV": -1.39}}, {"form": "in place of Ti, 1.3 Å from the plane (the roomiest site)", "such_places_per_nm2": 2.79, "r²SCAN": {"site_without_the_guest": {"neighbours": "8 Si at a mean 2.66 Å and 5 Ti at a mean 3.24 Å", "Voronoi_volume_A3": 15.9}, "guest_to_neighbours_A": {"Si": [2.53, 2.55, 2.58, 2.68, 2.69, 2.86, 2.93, 2.94], "Ti": [3.07, 3.12, 3.13, 3.18, 3.5]}, "guest_Voronoi_volume_A3": 16.4, "largest_move_of_the_host_A": 0.26, "guest_Bader_charge_e": 1.67, "segregation_energy_eV": -0.83}}, {"form": "in place of Ti, 2.0 Å from the plane", "such_places_per_nm2": 2.79, "r²SCAN": {"site_without_the_guest": {"neighbours": "10 Si at a mean 2.67 Å and 3 Ti at a mean 3.16 Å", "Voronoi_volume_A3": 14.3}, "guest_to_neighbours_A": {"Si": [2.46, 2.57, 2.6, 2.7, 2.7, 2.75, 2.76, 2.89, 2.9], "Ti": [2.95, 3.03, 3.14]}, "guest_Voronoi_volume_A3": 14.9, "largest_move_of_the_host_A": 0.18, "guest_Bader_charge_e": 1.79, "segregation_energy_eV": -0.61}}, {"form": "in place of Ti, 0.5 Å from the plane", "such_places_per_nm2": 2.79, "r²SCAN": {"site_without_the_guest": {"neighbours": "10 Si at a mean 2.72 Å and 4 Ti at a mean 3.29 Å", "Voronoi_volume_A3": 15.3}, "guest_to_neighbours_A": {"Si": [2.62, 2.67, 2.68, 2.69, 2.7, 2.75, 2.76, 2.89, 2.9, 3.15], "Ti": [3.1, 3.39, 3.42, 3.52]}, "guest_Voronoi_volume_A3": 16.2, "largest_move_of_the_host_A": 0.2, "guest_Bader_charge_e": 1.69, "segregation_energy_eV": -0.52}}, {"form": "in place of Ti, 3.5 Å from the plane", "such_places_per_nm2": 2.79, "r²SCAN": {"site_without_the_guest": {"neighbours": "10 Si at a mean 2.67 Å and 4 Ti at a mean 3.21 Å", "Voronoi_volume_A3": 14.0}, "guest_to_neighbours_A": {"Si": [2.51, 2.53, 2.53, 2.65, 2.72, 2.79, 2.85, 2.96, 2.99, 2.99], "Ti": [2.99, 3.21, 3.31, 3.34]}, "guest_Voronoi_volume_A3": 15.0, "largest_move_of_the_host_A": 0.19, "guest_Bader_charge_e": 1.84, "segregation_energy_eV": -0.26}}, {"form": "in place of Ti, 2.9 Å from the plane (the tightest site)", "such_places_per_nm2": 2.79, "r²SCAN": {"site_without_the_guest": {"neighbours": "10 Si at a mean 2.65 Å and 4 Ti at a mean 3.19 Å", "Voronoi_volume_A3": 13.8}, "guest_to_neighbours_A": {"Si": [2.52, 2.59, 2.61, 2.65, 2.71, 2.74, 2.76, 2.82, 2.93, 2.95], "Ti": [3.01, 3.12, 3.22, 3.38]}, "guest_Voronoi_volume_A3": 14.8, "largest_move_of_the_host_A": 0.3, "guest_Bader_charge_e": 1.84, "segregation_energy_eV": -0.19}}], "lowest_form": {"segregation_energy_eV": {"r²SCAN": -1.39, "PBEsol": -1.33, "RPBE": -1.26}, "agreement": "The methods agree on the sign. In r²SCAN, PBEsol and RPBE the boundary binds the guest. They span 0.13 eV, or 9% of the largest."}, "cohesion": {"method": "The cell is parted at a weak cut, though not the weakest, by 13 Å of vacuum, with a dipole correction, and relaxed. The change in the work of separation is the guest's energy on the faces less that in its lowest form at the boundary (Rice and Wang's measure), so a positive one strengthens it and a negative one embrittles it. This is ideal brittle parting, with no plasticity, and it matters only as far as the guest gathers there. r²SCAN relaxed 4 of the potential's forms on the faces.", "lab_check": "Too few measurements could be compared to pass or fail our changes to cohesion in conducting compounds. r²SCAN had the right sign for 0 of 2 guests that mechanical tests find to strengthen NiAl's boundaries, or for 2 of 2 with the guest left where the cut finds it. No other compound was checked.", "doubts": ["Some of these results are doubtful; see the notes after them."], "with_the_guest_in_its_lowest_form_on_or_just_under_either_face": {"form": "0.3 Å beneath the outermost plane of a face that ends in Si, with one Ti site left empty 2.4 Å away", "r²SCAN": {"site_without_the_guest": {"neighbours": "6 Si at a mean 2.63 Å and 2 Ti at a mean 3.12 Å"}, "guest_off_that_site_A": 2.41, "guest_to_neighbours_A": {"Si": [2.47, 2.6, 2.6, 2.6], "Ti": [2.69, 2.87]}, "largest_move_of_the_host_A": 1.45, "guest_Bader_charge_e": 1.17, "change_in_work_function_eV": 0.22, "segregation_energy_eV": -2.74}, "change_in_work_of_separation_eV_per_guest": {"r²SCAN": -1.35, "PBEsol": -1.34, "RPBE": -1.26}, "at_this_coverage": {"r²SCAN": {"J_m2": -0.3, "percent_of_the_clean_work": -10.6}}, "agreement": "The methods agree on the sign. In r²SCAN, PBEsol and RPBE it lowers the work of this parting, which may not be the easiest. They span 0.09 eV, or 7% of the largest."}, "with_the_guest_left_where_that_cut_finds_it": {"form": "in place of Ti, 1.0 Å beneath the outermost plane of a face that ends in Si, though open to the vacuum", "r²SCAN": {"site_without_the_guest": {"neighbours": "7 Si at a mean 2.66 Å and 3 Ti at a mean 3.19 Å"}, "guest_to_neighbours_A": {"Si": [2.52, 2.58, 2.58, 2.64, 2.73, 2.78], "Ti": [3.13, 3.18, 3.25]}, "largest_move_of_the_host_A": 0.23, "guest_Bader_charge_e": 1.71, "change_in_work_function_eV": -0.09, "segregation_energy_eV": -2.02}, "change_in_work_of_separation_eV_per_guest": {"r²SCAN": -0.63, "PBEsol": -0.71, "RPBE": -0.63}, "at_this_coverage": {"r²SCAN": {"J_m2": -0.14, "percent_of_the_clean_work": -5.0}}, "agreement": "The methods agree on the sign. In r²SCAN, PBEsol and RPBE it lowers the work of this parting, which isn't the easiest. They span 0.08 eV, or 11% of the largest."}, "notes_on_the_results": {"doubts": ["A form that counts on the faces moves three or more of the host's atoms by over 0.6 Å in this narrow cell, so its energy may depend on the coverage. ", "So its faces are metastable, and the value of a guest that disturbs them is unsure by up to about 0.5 eV."]}}, "structure": {"about": "The lowest form at the boundary, relaxed in r²SCAN, in Å, from the guest outwards. The boundary is normal to z.", "cell": [[9.515, 0.0, 0.0], [3.6, 7.522, 0.0], [0.0, 0.0, 28.52]], "atoms": "Al 0.00 0.00 0.00; Si 0.07 0.18 -2.51; Si 1.16 -0.57 2.20; Si -0.06 -2.16 -1.43; Si 0.01 2.51 -0.82; Si -2.28 1.12 0.89; Si -2.47 -1.08 -0.60; Si 2.61 -1.13 -0.41; Si 2.49 1.13 0.89; Ti 2.36 1.31 -1.58; Ti 1.10 -2.81 0.85; Ti -2.40 1.33 -1.57; Ti -1.19 -1.53 2.73; Si -0.03 2.53 2.49; Si 2.32 -0.88 -3.09; Si -2.42 -0.87 -3.16; Si -0.03 0.24 4.12; Si -2.19 3.54 -0.27; Si -3.54 -0.65 2.15; Si 2.44 3.53 -0.28; Ti -2.37 1.35 3.34; Ti 2.41 1.35 3.33; Si 1.13 2.06 -3.74; Ti -0.04 -2.04 -3.93; Si -1.15 3.12 -2.98; Ti 2.34 -3.24 -2.19; Ti -2.43 -3.22 -2.23; Si 1.16 -2.79 3.48; Ti 3.53 -1.49 2.60; Ti -3.56 -2.91 0.84; Si 2.31 3.59 1.98; Ti 4.77 0.17 0.12; Ti -1.22 0.90 -4.54; Si -2.50 3.58 1.98; Si 4.76 0.24 -2.41; Si -4.80 -2.04 -1.36; Si 4.74 2.52 -0.77; Si 1.19 -0.26 -5.30; Si 2.34 -0.97 4.83; Si -2.42 -0.96 4.88; Si -3.63 2.04 -3.73; Si 3.60 3.10 -2.97; Ti -0.02 2.58 5.07; Si -3.58 -2.76 3.51; Si 4.72 2.45 2.30; Ti 3.53 0.89 -4.52; Ti -0.01 -2.06 5.65; Si 2.37 -3.17 -4.73; Si 2.32 3.70 4.38; Si -2.39 -3.17 -4.76; Si -2.42 3.70 4.37; Si 4.74 0.19 4.11; Si -1.27 -1.35 -6.07; Si -3.59 -0.25 -5.31; Si -2.36 1.39 5.86; Si 2.39 1.38 5.86; Si -1.26 3.25 -5.50; Ti -4.80 -2.02 -3.93; Si -0.06 0.28 6.64; Ti 1.15 2.10 -6.29; Si 3.49 -1.36 -6.06; Si -1.20 0.96 -7.08; Si 3.50 3.24 -5.49; Ti 4.74 2.56 5.02; Ti 1.13 -2.52 -6.86; Ti -3.61 2.10 -6.28; Si 2.34 -3.22 6.48; Si -2.40 -3.21 6.49; Ti -4.78 -2.06 5.67; Ti 2.34 -0.86 7.39; Ti -2.42 -0.86 7.41; Si 1.12 -0.15 -7.79; Si 3.55 0.96 -7.07; Si -1.24 3.20 7.22; Si 4.70 0.29 6.62; Ti -3.63 -2.51 -6.87; Ti 1.17 2.04 7.99; Si -0.02 -2.02 8.20; Si -1.23 -3.65 -7.65; Si -3.64 -0.14 -7.79; Si 3.53 3.19 7.19; Ti -1.28 -1.30 -8.61; Si -0.08 2.78 -8.42; Si -1.18 0.89 8.79; Ti -3.59 2.04 7.99; Ti 3.48 -1.30 -8.61; Si 3.57 0.89 8.78; Si 1.13 -0.23 9.53; Ti 2.33 1.59 -9.24; Ti -2.43 1.60 -9.24; Si -4.77 -2.02 8.21; Si 1.12 -2.39 -9.40; Si 2.30 -3.12 8.98; Si -2.46 -3.12 8.98; Si -0.02 0.47 -9.90; Si 4.67 2.78 -8.42; Si -3.63 -0.22 9.54; Ti -1.21 3.24 9.75; Si -3.64 -2.39 -9.41; Si -5.99 -3.65 -7.65; Ti -1.23 -1.37 10.35; Si 1.20 2.08 10.53; Si -1.29 -3.56 -10.15; Ti 3.55 3.24 9.74; Si 4.74 0.47 -9.90; Ti 3.53 -1.37 10.35; Si 2.29 -0.59 -10.78; Si -2.47 -0.58 -10.78; Si -3.56 2.08 10.53; Ti -0.13 2.83 -10.95; Si -1.25 1.00 11.30; Si 1.17 -2.54 11.16; Ti -0.08 -1.84 -11.59; Si 3.50 1.00 11.30; Si -3.59 -2.54 11.16; Ti 1.18 -0.19 12.06; Ti 4.63 2.83 -10.95; Si 2.35 1.67 -11.92; Si -2.40 1.67 -11.92; Si 0.03 0.58 -12.29; Si -6.05 -3.56 -10.15; Si -1.27 -3.64 11.87; Ti -3.58 -0.19 12.07; Si 2.27 -2.74 -12.11; Si -2.49 -2.74 -12.11; Ti -4.84 -1.84 -11.59; Ti -0.02 2.78 12.68; Si -1.21 -1.39 12.92; Si 4.79 0.58 -12.29; Si 3.55 -1.38 12.92; Ti 2.34 -0.53 -13.41; Ti -2.42 -0.53 -13.41; Si -0.03 2.98 -13.41; Si 2.33 1.61 13.46; Si -2.42 1.61 13.46; Si -6.03 -3.64 11.88; Ti 4.73 2.78 12.68; Si -0.18 0.54 13.97; Si 1.03 -2.34 13.82; Si -3.72 -2.34 13.82; Si 4.73 2.98 -13.41; Ti -1.22 -3.59 -14.11; Si 4.58 0.54 13.97; Ti -5.98 -3.59 -14.11"}, "run_times": ["relaxations with the learned potential PET-MAD, which propose the guest's sites, 3 runs (96 to 144 atoms): 46 to 224 s each on 16 vCPUs (AMD EPYC, Intel Xeon).", "r²SCAN relaxation, 13 runs (96 to 144 atoms): 70 to 932 s each on 8 vCPUs (AMD EPYC, Intel Xeon).", "r²SCAN single point, with a search for lower electronic states, in the DFT code, 2 runs (96 atoms): 284 to 335 s each on 8 vCPUs (AMD EPYC).", "PBEsol stresses of the perfect crystal, for its lattice, in the DFT code (6 atoms): 76 s on 16 vCPUs (AMD EPYC).", "PBEsol single point, with a search for lower electronic states, in the DFT code, 2 runs (96 atoms): 154 to 220 s each on 8 vCPUs (AMD EPYC).", "RPBE stresses of the perfect crystal, for its lattice, in the DFT code (6 atoms): 59 s on 16 vCPUs (AMD EPYC).", "RPBE single point, with a search for lower electronic states, in the DFT code, 2 runs (96 atoms): 143 to 164 s each on 8 vCPUs (AMD EPYC, Intel Xeon).", "r²SCAN single point, with a search for lower electronic states, in the DFT code (144 atoms): 31 s on one H200.", "r²SCAN single point, with a search for lower electronic states, in the DFT code, 7 runs (144 atoms): 561 to 965 s each on 16 vCPUs (AMD EPYC 9755, Intel Xeon).", "PBEsol single point, with a search for lower electronic states, in the DFT code, 2 runs (144 atoms): 240 to 371 s each on 16 vCPUs (AMD EPYC, Intel Xeon).", "PBEsol single point, with a search for lower electronic states, in the DFT code (144 atoms): 20 s on one H200.", "RPBE single point, with a search for lower electronic states, in the DFT code, 2 runs (144 atoms): 211 to 1,136 s each on 16 vCPUs (Intel Xeon).", "RPBE single point, with a search for lower electronic states, in the DFT code, 2 runs (144 atoms): 18 to 22 s each on one H200.", "r²SCAN relaxation, 4 runs (144 atoms): 12 to 13 s each on one H100.", "r²SCAN single point, with a search for lower electronic states, in the DFT code, 2 runs (144 atoms): 40 to 60 s each on one H100.", "PBEsol single point, with a search for lower electronic states, in the DFT code, 2 runs (144 atoms): 23 to 24 s each on one H100.", "RPBE single point, with a search for lower electronic states, in the DFT code (144 atoms): 23 s on one H100."]}